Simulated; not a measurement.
{"formula": "Pd3BiP", "space_group": "Imma", "property": "orbital make-up of the electronic states", "method": {"name": "r²SCAN, with Löwdin's projections of the states", "program": "our DFT code", "known_error": "In our tests on 61 crystals, our DFT code and VASP agreed within 0.05 eV on a centre and 1 point on a share nine times in ten, but another choice of orbitals often changes a share by 10 to 60% of itself, and typically moves a centre by 0.1 eV, or by 0.3 for an early metal's d and 0.7 for a metal's p."}, "notes": ["Our DFT code projects the states on free atoms' orbitals, made orthogonal by Löwdin's method, and our own script averages over energy, so counts and shares are approximate.", "A shell's centre is the mean energy of the middle 80% of its filled states, over all its element's atoms, and its marks are the means around their 10% and 90% points. Its count includes its share of the bonds, so a formally empty shell has one too.", "Energies are from the Fermi level, and states are counted down to −12 eV, or −17 for Bi 6s, Bi 6p and P 3p. A shell may have gaps between its marks, so its centre is a mean and needn't be a level. Weight in a distant band can pull a mark far out, and the centre too.", "Densities of states are of both spins, and are converged to about 5%, except beside narrow peaks and in dips. Those at the Fermi level are averaged over about 0.1 eV, so beside a steep edge they take in its tail.", "The rest of the states lies in shells that aren't named, such as most elements' outer s, or in no orbital, as between the atoms. Most metals' empty p shells aren't projected on, so their neighbours' counts and shares take in part of that weight.", "These states are calculated without spin–orbit coupling, which would split Bi 6p."], "structure": {"cell": {"a": 5.96, "b": 9.44, "c": 6.633}, "sites": [["Pd", "4e", 0, 0.25, 0.0249], ["Pd", "8g", 0.25, 0.5739, 0.25], ["Bi", "4e", 0, 0.25, 0.4655], ["P", "4a", 0, 0, 0]], "relaxed_in": "r²SCAN", "starting_structure": "a calculated one from the Alexandria database"}, "values": {"filled_shells": {"Pd 4d": {"electrons_per_atom": 9.2, "centre_eV": -3.36, "lower_mark_eV": -5.4, "upper_mark_eV": -1.8}, "Bi 6s": {"electrons_per_atom": 1.9, "centre_eV": -11.01, "lower_mark_eV": -11.9, "upper_mark_eV": -3.7}, "Bi 6p": {"electrons_per_atom": 3.0, "centre_eV": -3.5, "lower_mark_eV": -5.5, "upper_mark_eV": -0.7}, "P 3p": {"electrons_per_atom": 3.6, "centre_eV": -4.69, "lower_mark_eV": -7.0, "upper_mark_eV": -1.0}}, "states_at_the_fermi_level_per_eV_per_atom": 0.35, "mean_states_per_eV_per_atom_in_ranges_from_the_fermi_level": {"−1.5 to 0 eV": 0.49, "−0.3 to 0 eV": 0.35, "0 to 0.3 eV": 0.34, "0 to 1.5 eV": 0.44}, "shares_at_the_fermi_level_percent": {"Pd 4d": 36, "Bi 6p": 30, "P 3p": 19, "Bi 6s": 1, "the rest": 15}, "states_at_the_fermi_level_per_eV_per_atom_of_its_element": {"Pd 4d": 0.21, "Bi 6s": 0.016, "Bi 6p": 0.52, "P 3p": 0.34}}, "ground_state": {"method": "r²SCAN", "program": "our DFT code", "energy_above_hull_meV_per_atom": 87, "magnetic_order": "none"}, "notes_on_the_results": {"notes": ["Within 1.5 eV of the Fermi level the density of states, per eV and atom and averaged over about 0.1 eV, is highest (0.85) at the lower end of that range. Within 1.5 eV of the Fermi level it is lowest (0.32) at −0.40 eV."]}, "run_times": {"this_property": ["Our DFT code, r²SCAN single point with density of states (10 atoms, 8×8×8 k-mesh, 15×15×15 k-mesh for the density of states): 70 s on 16 vCPUs (Intel Xeon)."]}}